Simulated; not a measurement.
{"formula": "Ag5Hg4P8Cl5", "space_group": "C2/m", "property": "orbital make-up of the electronic states", "method": {"name": "r²SCAN, with Löwdin's projections of the states", "program": "our DFT code", "known_error": "In our tests on 61 crystals, our DFT code and VASP agreed within 0.05 eV on a centre and 1 point on a share nine times in ten, but another choice of orbitals often changes a share by 10 to 60% of itself, and typically moves a centre by 0.1 eV, or by 0.3 for an early metal's d and 0.7 for a metal's p."}, "notes": ["Our DFT code projects the states on free atoms' orbitals, made orthogonal by Löwdin's method, and our own script averages over energy, so counts and shares are approximate.", "A shell's centre is the mean energy of the middle 80% of its filled states, over all its element's atoms, and its marks are the means around their 10% and 90% points. Its count includes its share of the bonds, so a formally empty shell has one too.", "Energies are from the valence-band top, and states are counted down to −12 eV, or −17 for Hg 5d, P 3p and Cl 3p. A shell may have gaps between its marks, so its centre is a mean and needn't be a level. Weight in a distant band can pull a mark far out, and the centre too.", "The shares of the highest filled and the lowest empty state are means over any states that are degenerate with them. Those within 0.3 eV can differ, since a flatter band nearby can outweigh that state.", "These states are calculated without spin–orbit coupling, which would split Hg 5d.", "The remaining notes are on the crystal's structure and ground state.", "r²SCAN puts Cu's and Ag's filled d levels too high, so such a compound's gap is typically 0.6 to 1.1 eV too narrow, and can close."], "caution": "Some of these results are doubtful; see the notes after them.", "values": {"filled_shells": {"Ag 4d": {"electrons_per_atom": 9.8, "centre_eV": -3.17, "lower_mark_eV": -4.5, "upper_mark_eV": -1.4}, "Hg 5d": {"electrons_per_atom": 9.9, "centre_eV": -6.81, "lower_mark_eV": -7.6, "upper_mark_eV": -5.9}, "P 3p": {"electrons_per_atom": 3.6, "centre_eV": null, "lower_mark_eV": null, "upper_mark_eV": -1.1}, "Cl 3p": {"electrons_per_atom": 5.7, "centre_eV": -2.56, "lower_mark_eV": -4.4, "upper_mark_eV": -0.9}}, "shares_within_0.3_eV_of_the_valence_band_top_percent": {"Ag 4d": 39, "Cl 3p": 37, "P 3p": 16, "the rest": 8}, "shares_within_0.3_eV_of_the_conduction_band_bottom_percent": {"P 3p": 36, "Cl 3p": 3, "Ag 4d": 3, "Hg 5d": 2, "the rest": 56}, "shares_of_the_highest_filled_state_percent": {"P 3p": 32, "Ag 4d": 30, "Cl 3p": 25, "the rest": 13}, "shares_of_the_lowest_empty_state_percent": {"P 3p": 26, "Ag 4d": 3, "Cl 3p": 3, "Hg 5d": 3, "the rest": 64}}, "structure": {"cell": {"a": 14.527, "b": 11.011, "c": 6.302, "beta": 104.12}, "sites": [["Ag", "2a", 0, 0, 0], ["Ag", "4g", 0, 0.3553, 0], ["Ag", "4i", 0.2938, 0, 0.0547], ["Hg", "8j", 0.1542, 0.1716, 0.5321], ["P", "4i", 0.2595, 0, 0.6583], ["P", "4i", 0.3577, 0, 0.445], ["P", "8j", 0.0526, 0.3477, 0.4006], ["Cl", "2c", 0, 0, 0.5], ["Cl", "8j", 0.1395, 0.1656, 0.0239]], "relaxed_in": "r²SCAN", "starting_structure": "a calculated one from the Materials Project"}, "ground_state": {"method": "r²SCAN", "program": "our DFT code", "energy_above_hull_meV_per_atom": 0, "magnetic_order": "none"}, "notes_on_the_results": {"notes": ["Part of P 3p lies far down, among the s bands, which pull its lower mark down to −9.1 eV, and can pull its centre too, which comes out at −4.05 eV, so neither is given as a value.", "The rest of the states lies in shells that aren't named, such as most elements' outer s, or in no orbital, as between the atoms. At the conduction-band bottom it is so large that the named shells are a poor description. Most metals' empty p shells aren't projected on, so their neighbours' counts and shares take in part of that weight."]}, "run_times": {"this_property": ["Our DFT code, r²SCAN single point with density of states (22 atoms, 36 k-points, 441-point k-mesh for the density of states): 54 s on 16 vCPUs (AMD EPYC)."]}}